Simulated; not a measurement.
{"formula": "La3RhPt2In3", "space_group": "P-62m", "property": "relaxed structure and formation energy", "method": {"name": "r²SCAN", "program": "our DFT code", "known_error": "On alloys and other crystals with few anions or none in our tests, it missed measured formation enthalpies by 0.05 eV per atom and volumes by 1.5% on average. Its competing phases and elements may have used one too. Put on one zero, their energies agreed within 0.13 meV per atom in nine of ten, but about one magnetic run in fifty ended in another state."}, "notes": ["A learned potential took the relaxation's first steps, and DFT finished it. No distortion of lower symmetry was looked for, except any that an order of spins or orbitals brings, so the crystal may be unstable against one.", "The values with spin–orbit coupling rest on a further run, with no atom moved. All the others leave it out. In our tests on six compounds, our DFT code and VASP differed by 0.01 eV per atom on average in the coupling's effect on the formation energy.", "The hull is built from a list of measured and predicted phases of these elements, in the same method. Most of those were relaxed by a learned potential and then loosely by DFT, which in a few left the potential's cell as it was.", "In our tests the cohesive energies of 22 transition metals missed by 0.4 eV per atom on average, and a compound carries its elements' errors in proportion.", "The states at the Fermi level are averaged over about 0.1 eV.", "The formation energy is relative to double hcp La, fcc Rh, fcc Pt and tetragonal In.", "Our list of phases has no other structure of this formula, so none was compared."], "structure": {"cell": {"a": 7.765, "c": 4.106}, "sites": [["La", "3f", 0.4135, 0, 0], ["Rh", "1a", 0, 0, 0], ["Pt", "2d", "1/3", "2/3", 0.5], ["In", "3g", 0.7585, 0, 0.5]], "relaxed_in": "r²SCAN", "before_relaxation": {"source": "a calculated one from the Open Quantum Materials Database", "space_group": "P-62m", "cell": {"a": 7.78, "c": 4.117}, "sites": [["La", "3f", 0.4121, 0, 0], ["Rh", "1a", 0, 0, 0], ["Pt", "2d", "1/3", "2/3", 0.5], ["In", "3g", 0.7558, 0, 0.5]]}}, "values": {"formation_energy_eV_per_atom": -1.022, "energy_above_hull_meV_per_atom": 0, "cohesive_energy_eV_per_atom": 5.0, "band_gap_eV": 0.0, "states_at_fermi_level_per_eV_per_atom": 0.72, "unenhanced_sommerfeld_coefficient_mJ_per_K2_per_mol_of_atoms": 1.69, "density_g_per_cm3": 9.71, "volume_Å3_per_atom": 23.82, "magnetic_order": "none", "formation_energy_with_spin_orbit_eV_per_atom": -1.01, "band_gap_with_spin_orbit_eV": 0.0, "states_at_fermi_level_with_spin_orbit_per_eV_per_atom": 0.7, "dimensions_of_bonding": 3, "is_polar": false, "nearest_neighbours_Å": {"Rh–In": 2.78, "Pt–In": 3.01, "La–Pt": 3.11}, "neighbours": {"La": "4 Pt at 3.11 Å, 1 Rh at 3.21 Å and 6 In (2 at 3.38 and 4 at 3.47 Å)", "Rh": "6 In at 2.78 Å and 3 La at 3.21 Å", "Pt": "3 In at 3.01 Å and 6 La at 3.11 Å", "In": "2 Rh at 2.78 Å, 2 Pt at 3.01 Å, 2 In at 3.25 Å and 6 La (2 at 3.38 and 4 at 3.47 Å)"}, "lowest_mixture_of_other_formulas": [{"formula": "LaPtIn", "space_group": "P-62m", "share_of_atoms": 0.667, "formation_energy_eV_per_atom": -1.104, "structure_is_from": "the Materials Project"}, {"formula": "LaRhIn", "space_group": "Pnma", "share_of_atoms": 0.333, "formation_energy_eV_per_atom": -0.824, "structure_is_by_analogy": true}], "energy_above_that_mixture_meV_per_atom": -11}, "notes_on_the_results": {"notes": ["The relaxed crystal is itself among the listed phases, one from OQMD.", "No lower state came from starting with parallel spins."]}, "run_times": {"relaxation_and_ground_state": ["The learned potential PET-MAD, first guess at the structure, which DFT may not use (9 atoms): 18 s on 4 vCPUs (AMD EPYC).", "Our DFT code, r²SCAN single point, 5 runs (9 atoms): from 12 s (225 k-points, light settings) to 34 s (588 k-points) on 4 vCPUs (AMD EPYC), summing to 1.9 min.", "Our DFT code, r²SCAN relaxation (9 atoms, 225 k-points, 5 steps): 40 s on 4 vCPUs (AMD EPYC).", "Our DFT code, r²SCAN single point with band energies (9 atoms, 250 k-points, bands at 120 k-points): 17 s on 16 vCPUs (AMD EPYC).", "Our DFT code, r²SCAN single point with density of states (9 atoms, 112 k-points, 896-point k-mesh for the density of states): 25 s on 4 vCPUs (AMD EPYC).", "Our DFT code, r²SCAN+SOC single point with density of states (9 atoms, 112 k-points, 896-point k-mesh for the density of states): 46 s on 16 vCPUs (AMD EPYC).", "Together these used 30 vCPU-minutes."]}}